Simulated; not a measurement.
{"material": "amorphous SiO₂/largely crystalline HfO₂ with an oxide layer of 50% Ra and 50% Yb", "family": "dipole layers between amorphous silica and largely crystalline hafnia", "design": {"dopant": "Yb", "codopant": "Ra", "share": 50}, "added_cations_1e14_per_cm2": {"Ra": 3.63, "Yb": 3.63}, "method": "Learned potentials made this structure. NEP89 quenched the two films, and PET-MAD relaxed them, and then, with every mass set to 25 u, melted the middle of the stack at 5000 K, held it at 3200 K for 4.5 ps, cooled it to 1400 K in 9 ps and then to 100 K, and relaxed it. r²SCAN in VASP at 420 eV (PAW, Γ point, dipole correction) then relaxed it for up to 12 steps, towards 0.12 eV/Å. Atoms tagged 0 stayed where the potentials put them, and those tagged 2 moved as one body. A threshold shift is the vacuum step of a blank, which is the same stack with a layer of HfO₂, less this stack's. The learned potential is poor for open 4f shells, so it melted Lu in place of Yb, and only the DFT relaxation tells the two apart. There Yb is trivalent, with its 4f electrons held in the core, so their levels are left out of the gap. Our DFT code has no PAW file of Eu, Gd or Yb with 4f in the core, so VASP calculated these cells. The undoped ones are our DFT code's.", "check_against_measurements": "This method missed its check: for six elements, differences between mean shifts were 0.32 V off, where 0.25 was allowed and predicting no change gives 0.44. That supports a large change's direction, and not its size. The other quantities are unchecked. No measured shift was compared for Ra. No measured shift was compared for Yb.", "limits": "There is no silicon channel, gate metal or fixed charge, and the layer was put at the interface by hand. The potentials have no explicit long-range electrostatics. PET-MAD's energies favour large dipoles more than r²SCAN's do, so it probably exaggerates differences between layers. The slab's free faces can set its gap. The melt's height is fixed by an assumed volume for each oxide, which the added thickness mostly repeats.", "note": "This is one small glass. Its step scatters from glass to glass by 0.6 to 1.2 V, depending on the layer, so only the mean of many is a prediction. A state's shares are of its weight inside VASP's PAW spheres, and another division would give other shares.", "zero_of_the_shifts": "The blank only adds HfO₂ to HfO₂, which should shift nothing, yet its vacuum step lies 0.26 ± 0.05 V from that of the stack with no layer, for an unknown cause. So the zero of these shifts is unsure by about that much, and those from the blank were mostly more negative than the measured ones.", "threshold_shift_of_all_cells_V": {"mean": -0.791, "standard_error": 0.085, "cells": 128, "mean_from_the_stack_with_no_layer": -0.526}, "r2SCAN": {"vacuum_step_hafnia_less_silica_eV": -0.277, "slab_gap_eV": 4.023, "highest_filled_state_shares": {"O": 0.95, "Si": 0.0, "Hf": 0.05, "Yb": 0.0, "Ra": 0.0}, "lowest_empty_state_shares": {"O": 0.4, "Si": 0.15, "Hf": 0.13, "Yb": 0.3, "Ra": 0.02}, "threshold_shift_V": -0.721, "largest_force_left_eV_per_angstrom": 0.39, "dopants": {"Ra": {"effective_coordination_number": 6.87, "oxygen_bond_angstrom": 2.82, "share_of_its_oxygens_on_Si": 0.15, "share_of_its_oxygens_on_Hf": 0.85}, "Yb": {"effective_coordination_number": 4.06, "oxygen_bond_angstrom": 2.126, "share_of_its_oxygens_on_Si": 0.53, "share_of_its_oxygens_on_Hf": 0.47}}, "Si_O_Si_bridges": 44, "oxygens_on_one_Si": 9, "O_O_bonds": 0}, "structure_from_the_learned_potentials": {"cell_angstrom": [10.5, 10.5, 30.0], "elements": "O O Si Si Si Si O Si O O O Si O O O O O O O O Si Si Si Si O O O O O O O Si O O O O O O Si O Si O O O Si Si Si Si O O Si Si Si O O O Si O O O O O O Si Si Si O O O O O O Hf O O O Hf O Hf O O Hf Hf O Hf O O O O Hf O Hf Hf O O O O O O O O O O O O O O O O Hf O O Hf Hf O Hf O O O O Hf Hf Hf O Hf Hf Hf Hf O O O O O O Hf O O O O Hf Hf O O Hf O O O O O Yb O Ra Yb O Ra O O O Ra Ra Yb Yb", "tags": "010000111110011101010010010000100010011011011011111011111011000100110000112111222221222122211122112221212111111212222112121212211211222112112121111111111111111111", "positions_angstrom": [[1.488, 1.186, 7.14], [3.664, 1.48, 10.11], [5.208, 3.607, 6.484], [2.001, 6.512, 8.705], [0.108, 1.765, 7.834], [2.524, 10.424, 6.914], [2.942, 5.569, 12.326], [8.354, 2.186, 12.658], [2.91, 3.628, 14.307], [4.0, 1.383, 12.715], [6.868, 1.499, 12.402], [10.142, 4.735, 8.134], [2.964, 9.984, 8.432], [8.915, 7.818, 10.598], [4.679, 9.572, 10.414], [9.613, 1.381, 12.046], [0.076, 7.246, 5.34], [3.6, 7.522, 18.24], [6.92, 10.474, 6.352], [0.645, 9.136, 14.096], [5.449, 0.636, 6.686], [6.545, 5.991, 6.625], [3.684, 6.341, 11.097], [3.738, 6.014, 6.349], [5.057, 3.62, 8.1], [6.685, 3.685, 9.93], [7.717, 6.801, 5.869], [5.443, 2.107, 6.007], [2.614, 6.814, 5.516], [1.752, 9.341, 5.982], [2.474, 6.964, 10.185], [5.653, 4.68, 9.163], [9.348, 0.839, 7.325], [1.266, 7.563, 7.708], [6.853, 7.743, 12.472], [9.539, 5.99, 7.313], [3.376, 6.123, 7.934], [2.507, 6.877, 14.727], [2.219, 4.237, 12.99], [9.103, 8.836, 6.455], [5.71, 8.866, 11.546], [0.22, 1.799, 9.474], [10.342, 3.314, 7.354], [2.3, 3.141, 11.776], [8.034, 4.329, 10.511], [9.23, 7.217, 6.269], [2.872, 1.662, 11.498], [5.551, 0.861, 13.102], [4.645, 5.358, 10.25], [9.189, 4.425, 9.415], [0.065, 0.892, 10.829], [4.172, 0.146, 9.311], [0.767, 9.909, 15.495], [0.685, 4.636, 13.426], [7.512, 5.761, 11.011], [1.139, 8.729, 16.631], [8.141, 7.02, 11.756], [7.96, 9.428, 8.549], [1.562, 0.684, 11.465], [9.796, 10.087, 10.305], [6.523, 4.466, 6.058], [3.907, 4.44, 5.921], [3.986, 0.092, 6.166], [8.422, 9.28, 10.074], [1.427, 7.761, 6.092], [8.323, 10.082, 7.123], [8.455, 3.585, 11.862], [2.006, 0.472, 15.729], [5.176, 6.732, 6.158], [1.083, 5.178, 8.745], [6.45, 5.825, 8.276], [5.37, 0.556, 8.306], [10.048, 4.322, 19.389], [3.883, 10.395, 18.585], [7.571, 4.374, 22.838], [1.147, 3.044, 19.752], [7.334, 6.622, 14.525], [9.611, 8.095, 20.405], [7.572, 8.155, 24.216], [0.577, 6.909, 22.635], [4.072, 4.38, 22.847], [5.822, 5.491, 23.121], [4.07, 8.158, 24.222], [9.304, 0.458, 21.118], [5.822, 0.247, 23.129], [0.572, 4.379, 22.847], [9.321, 1.609, 24.609], [7.683, 8.003, 15.746], [2.321, 1.614, 24.617], [4.071, 2.91, 24.24], [5.822, 1.611, 24.607], [0.808, 7.042, 20.584], [7.546, 1.327, 20.445], [2.468, 5.63, 20.948], [2.322, 9.306, 24.653], [2.322, 4.059, 24.66], [8.559, 2.537, 14.218], [9.865, 0.078, 15.972], [9.318, 4.055, 24.658], [0.574, 9.633, 22.837], [4.064, 1.661, 22.654], [5.643, 0.498, 21.007], [2.32, 6.864, 24.6], [5.341, 8.313, 20.568], [7.57, 1.657, 22.652], [2.344, 0.481, 20.98], [0.425, 0.396, 18.546], [9.217, 2.267, 19.367], [5.708, 5.587, 21.059], [9.777, 4.199, 14.951], [7.274, 6.997, 19.239], [4.06, 6.909, 22.636], [9.701, 1.511, 17.366], [0.574, 8.156, 24.222], [5.824, 9.302, 24.648], [2.322, 0.252, 23.134], [7.572, 9.629, 22.83], [5.631, 1.278, 14.658], [7.732, 1.636, 17.044], [4.07, 9.634, 22.837], [2.975, 9.124, 17.31], [0.572, 2.91, 24.241], [3.979, 9.803, 20.479], [9.323, 6.859, 24.589], [0.503, 1.232, 20.315], [9.322, 5.49, 23.121], [2.321, 5.496, 23.126], [4.099, 6.695, 20.224], [0.668, 5.954, 18.848], [5.825, 4.056, 24.659], [7.524, 9.967, 19.517], [2.518, 8.235, 20.505], [5.82, 6.862, 24.587], [0.573, 1.661, 22.654], [7.572, 2.908, 24.237], [4.798, 5.223, 18.771], [8.415, 4.729, 18.32], [9.32, 9.3, 24.647], [6.604, 3.038, 19.931], [7.597, 8.28, 20.628], [9.323, 0.246, 23.13], [5.43, 6.419, 14.735], [7.57, 6.903, 22.633], [6.684, 4.99, 19.371], [4.711, 2.942, 16.521], [10.226, 6.028, 15.53], [10.429, 3.185, 16.511], [7.807, 4.78, 15.251], [9.613, 5.364, 20.967], [3.549, 1.848, 15.196], [7.079, 9.586, 10.914], [6.406, 9.846, 17.062], [4.151, 7.876, 14.126], [4.517, 7.57, 11.814], [9.448, 7.555, 17.579], [4.18, 9.215, 15.786], [5.392, 9.741, 12.942], [9.0, 6.621, 13.066], [3.812, 2.966, 20.313], [2.965, 5.257, 16.784], [0.607, 7.044, 13.928], [6.7, 2.906, 15.785]]}, "structure_after_r2SCAN": {"cell_angstrom": [10.5, 10.5, 30.0], "elements": "O O Si Si Si Si O Si O O O Si O O O O O O O O Si Si Si Si O O O O O O O Si O O O O O O Si O Si O O O Si Si Si Si O O Si Si Si O O O Si O O O O O O Si Si Si O O O O O O Hf O O O Hf O Hf O O Hf Hf O Hf O O O O Hf O Hf Hf O O O O O O O O O O O O O O O O Hf O O Hf Hf O Hf O O O O Hf Hf Hf O Hf Hf Hf Hf O O O O O O Hf O O O O Hf Hf O O Hf O O O O O Yb O Ra Yb O Ra O O O Ra Ra Yb Yb", "tags": "010000111110011101010010010000100010011011011011111011111011000100110000112111222221222122211122112221212111111212222112121212211211222112112121111111111111111111", "positions_angstrom": [[1.488, 1.186, 7.14], [3.664, 1.491, 10.083], [5.208, 3.607, 6.484], [2.001, 6.512, 8.705], [0.108, 1.765, 7.834], [2.524, 10.424, 6.914], [2.956, 5.56, 12.252], [8.418, 2.216, 12.66], [2.99, 3.743, 14.253], [4.055, 1.441, 12.675], [6.935, 1.538, 12.359], [10.142, 4.735, 8.134], [2.964, 9.984, 8.432], [8.88, 7.794, 10.527], [4.701, 9.586, 10.401], [9.66, 1.369, 12.057], [0.076, 7.246, 5.34], [3.931, 7.92, 18.112], [6.92, 10.474, 6.352], [0.429, 9.289, 14.252], [5.449, 0.636, 6.686], [6.545, 5.991, 6.625], [3.706, 6.395, 11.104], [3.738, 6.014, 6.349], [5.057, 3.62, 8.1], [6.674, 3.678, 9.932], [7.717, 6.801, 5.869], [5.443, 2.107, 6.007], [2.614, 6.814, 5.516], [1.752, 9.341, 5.982], [2.495, 7.004, 10.16], [5.653, 4.68, 9.163], [9.348, 0.839, 7.325], [1.266, 7.563, 7.708], [6.842, 7.774, 12.407], [9.539, 5.99, 7.313], [3.376, 6.123, 7.934], [2.536, 7.195, 14.486], [2.221, 4.272, 12.953], [9.103, 8.836, 6.455], [5.733, 8.913, 11.546], [0.216, 1.779, 9.47], [10.342, 3.314, 7.354], [2.267, 3.127, 11.77], [8.03, 4.323, 10.497], [9.23, 7.217, 6.269], [2.892, 1.676, 11.492], [5.609, 0.961, 13.093], [4.671, 5.419, 10.227], [9.161, 4.446, 9.38], [0.098, 0.875, 10.838], [4.172, 0.146, 9.311], [0.752, 10.161, 15.576], [0.695, 4.69, 13.353], [7.493, 5.744, 11.011], [1.366, 9.094, 16.708], [8.13, 7.018, 11.718], [7.96, 9.428, 8.549], [1.609, 0.648, 11.432], [9.831, 10.058, 10.32], [6.523, 4.466, 6.058], [3.907, 4.44, 5.921], [3.986, 0.092, 6.166], [8.435, 9.293, 10.073], [1.427, 7.761, 6.092], [8.323, 10.082, 7.123], [8.538, 3.574, 11.798], [1.87, 0.85, 15.508], [5.176, 6.732, 6.158], [1.083, 5.178, 8.745], [6.45, 5.825, 8.276], [5.37, 0.556, 8.306], [10.382, 4.89, 19.368], [4.205, 10.874, 18.511], [7.908, 5.045, 22.736], [1.464, 3.654, 19.775], [7.286, 6.755, 14.484], [9.931, 8.657, 20.301], [7.909, 8.826, 24.115], [0.913, 7.579, 22.534], [4.408, 5.051, 22.746], [6.159, 6.162, 23.02], [4.406, 8.829, 24.121], [9.641, 1.081, 21.036], [6.159, 0.917, 23.028], [0.908, 5.05, 22.746], [9.658, 2.28, 24.508], [7.695, 8.155, 15.605], [2.657, 2.285, 24.515], [4.408, 3.581, 24.139], [6.158, 2.282, 24.506], [1.15, 7.655, 20.456], [7.879, 1.91, 20.342], [2.806, 6.302, 20.873], [2.658, 9.977, 24.552], [2.658, 4.729, 24.559], [8.59, 2.646, 14.196], [9.851, 0.218, 16.229], [9.655, 4.725, 24.557], [0.911, 10.304, 22.736], [4.401, 2.332, 22.552], [5.977, 1.112, 20.915], [2.657, 7.535, 24.499], [5.63, 8.906, 20.432], [7.907, 2.327, 22.55], [2.682, 1.095, 20.904], [0.857, 1.01, 18.474], [9.554, 2.81, 19.276], [6.039, 6.224, 20.97], [9.812, 4.414, 14.872], [7.558, 7.611, 19.145], [4.396, 7.58, 22.535], [9.867, 1.865, 17.392], [0.91, 8.827, 24.12], [6.16, 9.973, 24.547], [2.658, 0.923, 23.033], [7.908, 10.3, 22.729], [5.718, 1.429, 14.626], [7.868, 2.009, 17.158], [4.407, 10.304, 22.736], [3.146, 9.542, 17.443], [0.908, 3.58, 24.14], [4.324, 10.422, 20.422], [9.66, 7.53, 24.487], [0.855, 1.832, 20.245], [9.658, 6.161, 23.019], [2.658, 6.167, 23.024], [4.443, 7.263, 20.068], [0.988, 6.482, 18.805], [6.161, 4.727, 24.558], [7.869, 10.534, 19.464], [2.818, 8.873, 20.245], [6.156, 7.533, 24.486], [0.91, 2.332, 22.553], [7.908, 3.578, 24.136], [5.206, 5.749, 18.664], [8.762, 5.295, 18.281], [9.657, 9.97, 24.545], [6.964, 3.636, 19.898], [7.946, 8.86, 20.544], [9.66, 0.917, 23.029], [5.374, 6.69, 14.772], [7.907, 7.574, 22.532], [7.047, 5.574, 19.334], [4.813, 3.198, 16.458], [10.302, 6.205, 15.428], [10.54, 3.419, 16.359], [7.809, 4.941, 15.196], [9.88, 5.939, 20.904], [3.64, 1.995, 15.233], [7.105, 9.636, 10.908], [6.642, 10.059, 17.11], [4.187, 8.271, 14.185], [4.51, 7.639, 11.825], [9.607, 7.872, 17.419], [4.187, 9.679, 15.793], [5.445, 9.829, 12.925], [8.985, 6.665, 13.03], [4.187, 3.568, 20.192], [3.345, 5.603, 16.568], [0.603, 7.251, 13.842], [6.8, 3.061, 15.77]]}, "run_times": ["melt and quench of 2 cells with the learned potential PET-MAD, 64 runs (162 atoms): 2,057 to 6,083 s each on 4 vCPUs (AMD EPYC, Intel Xeon).", "r²SCAN relaxation in VASP, 128 runs (162 atoms): 1,213 to 7,098 s each on 16 vCPUs (AMD EPYC, Intel Xeon).", "HSE06 single point in VASP, 4 runs (162 atoms): 1,849 to 2,240 s each on 16 vCPUs (AMD EPYC, Intel Xeon)."]}